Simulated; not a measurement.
{"formula": "AgSc(SeO4)2", "space_group": "C2/m", "property": "lattice thermal conductivity", "of": {"temperature_K": 300}, "method": {"name": "the phonons' Boltzmann equation with three-phonon, four-phonon and isotope scattering, and wave-like tunnelling between branches, on forces from r²SCAN", "program": "The DFT code, and phono3py 4.13, with our own scripts for the force constants, the four-phonon rates and the isotopes' scattering", "known_error": "In our test of r²SCAN near 300 K on 7 crystals with such strongly damped phonons, it was typically a factor of 1.4 from the measured value, and mostly too low. Our first tests had four-phonon rates from the quartic constants alone. With this record's method, on r²SCAN's or r²SCAN+rVV10's forces from the DFT code, 68 crystals' conductivities near 300 K lay a median of 12% above their measured values, and missed them by a factor of 1.3 on average. Most of those have no molecular ion."}, "notes": ["The crystal is taken as perfectly ordered, and any mixing of its elements on one kind of site, as in a solid solution, would usually lower the conductivity, and greatly if their masses differ widely.", "The conductivity is a mean over directions, for the perfect lattice as it is at 0 K, whether or not that survives to this temperature.", "The force constants were fitted to the forces in 118 randomly displaced supercells, with Born charges found by perturbation theory with r²SCAN.", "The strongest bonds set the cubic forces' share, which says little of a loosely held atom.", "The carriers' medians are weighted by the heat that each mode carries, and that of the free path needn't be the product of the other two. These medians follow whichever modes still carry the heat, so more scattering can raise them.", "The carriers' speed along a direction is only its part that way, and the figures that name no direction are of the mean.", "Branches are counted from the lowest at each wavevector.", "The phonons' mesh has 630 wavevectors, and a listed mode's share of the heat is that of all its equivalent wavevectors together. The modes nearest Γ also stand for the longer waves that the mesh misses, so their shares, and those of the lowest frequencies, depend on the mesh.", "Tunnelling between branches is in the conductivity, and is left out of the shares of the heat and of the medians.", "An element's sites are numbered in the order in which the structure lists them.", "Wavevectors q are in the reciprocal axes of the conventional cell.", "The remaining notes are on the crystal's structure and ground state.", "r²SCAN puts Cu's and Ag's filled d levels too high, so such a compound's gap is typically 0.8 to 1.5 eV too narrow, and can close."], "caution": "Some of these results are doubtful; see the notes after them.", "structure": {"cell": {"a": 8.59, "b": 5.611, "c": 7.308, "beta": 91.4}, "sites": [["Ag", "2a", 0, 0, 0], ["Sc", "2c", 0, 0, 0.5], ["Se", "4i", 0.3531, 0, 0.2694], ["O", "4i", 0.233, 0, 0.4414], ["O", "4i", 0.2693, 0, 0.0695], ["O", "8j", 0.0337, 0.2614, 0.7061]], "relaxed_in": "r²SCAN", "starting_structure": "a calculated one, made by putting other elements into a structure from the Materials Project or the Crystallography Open Database and relaxing it with the learned potential PET-OMat"}, "values": {"conductivity_W_per_m_K": 1.3, "conductivity_by_axis_W_per_m_K": {"a": 1.3, "b": 1.9, "c": 0.88}, "principal_conductivities_W_per_m_K": [0.76, 1.4, 1.9], "isotopically_pure_conductivity_W_per_m_K": 1.3, "conductivity_in_100_nm_grains_W_per_m_K": 1.3, "conductivity_by_axis_within_one_100_nm_grain_W_per_m_K": {"a": 1.2, "b": 1.8, "c": 0.84}, "frequency_below_which_heat_is_carried_in_100_nm_grains_cm-1": {"50%": 99, "90%": 377}, "percent_of_heat_by_the_lowest_three_branches_in_100_nm_grains": 33, "lattice_thermal_diffusivity_mm2_per_s": 0.64, "isochoric_heat_capacity_MJ_per_m3_K": 2.1, "heat_carriers": {"median_free_path_nm": 1.7, "median_speed_km_per_s": 1.9, "median_lifetime_ps": 0.88, "percent_of_heat_capacity_that_carries_half_the_heat": 8.4}, "heat_carriers_along_the_best_direction": {"median_speed_km_per_s": 1.7, "median_lifetime_ps": 0.85, "percent_of_heat_capacity_that_carries_half_the_heat": 4.3}, "heat_carriers_along_the_worst_direction": {"median_speed_km_per_s": 0.94, "median_lifetime_ps": 0.86, "percent_of_heat_capacity_that_carries_half_the_heat": 4.7}, "frequency_below_which_heat_is_carried_cm-1": {"50%": 90, "90%": 367}, "percent_of_heat_by_frequency_cm-1": {"0 to 50": 32, "50 to 100": 21, "100 to 150": 15, "150 to 200": 8, "200 to 250": 6, "250 to 300": 5, "300 to 350": 2, "350 to 400": 3, "400 to 450": 2, "450 to 500": 2, "over 500": 4}, "percent_of_heat_by_branch": {"1": 10, "2": 14, "3": 12, "4": 8, "5": 5, "6": 3, "7 to 36": 48}, "modes_that_carry_the_most_heat": [{"branch": 3, "at": "q = (1/5, 0, 0)", "equivalent_wavevectors": 2, "frequency_cm-1": 32, "speed_km_per_s": 4.4, "lifetime_ps": 9.0, "percent_of_heat": 2.9}, {"branch": 2, "at": "q = (0, 1/9, 1/7)", "equivalent_wavevectors": 4, "frequency_cm-1": 21, "speed_km_per_s": 2.3, "lifetime_ps": 17, "percent_of_heat": 2.2}, {"branch": 2, "at": "q = (0, 1/9, 0)", "equivalent_wavevectors": 2, "frequency_cm-1": 20, "speed_km_per_s": 3.0, "lifetime_ps": 15, "percent_of_heat": 1.8}, {"branch": 3, "at": "q = (0, 0, 1/7)", "equivalent_wavevectors": 2, "frequency_cm-1": 23, "speed_km_per_s": 3.8, "lifetime_ps": 8.4, "percent_of_heat": 1.6}, {"branch": 2, "at": "q = (1/5, 0, 0)", "equivalent_wavevectors": 2, "frequency_cm-1": 18, "speed_km_per_s": 1.9, "lifetime_ps": 16, "percent_of_heat": 0.9}, {"branch": 2, "at": "q = (0, 0, 1/7)", "equivalent_wavevectors": 2, "frequency_cm-1": 16, "speed_km_per_s": 2.4, "lifetime_ps": 11, "percent_of_heat": 0.8}, {"branch": 2, "at": "q = (1/5, 1/9, 0)", "equivalent_wavevectors": 4, "frequency_cm-1": 25, "speed_km_per_s": 2.2, "lifetime_ps": 5.5, "percent_of_heat": 0.7}, {"branch": 1, "at": "q = (0, 1/9, 0)", "equivalent_wavevectors": 2, "frequency_cm-1": 13, "speed_km_per_s": 2.1, "lifetime_ps": 11, "percent_of_heat": 0.7}], "heat_capacity_weighted_anharmonic_linewidth_percent_of_frequency": 5.0, "cubic_forces_at_classical_thermal_displacements_percent_of_harmonic": 16, "four_phonon_percent_of_heat_carrying_phonons_scattering": 12, "tunnelling_percent_of_conductivity": 28}, "ground_state": {"method": "r²SCAN", "program": "dft", "energy_above_hull_meV_per_atom": 12, "magnetic_order": "none"}, "notes_on_the_results": {"notes": ["The isotopes' scattering is by Tamura's formula, with each atom's density of modes from our own sum over 27,777 wavevectors, in place of phono3py's widths.", "The four-phonon rates are our own sum of the golden rule. Beside the quartic constants, their amplitude has the cubic ones in second order, which cancel much of the quartic term where stiff bonds swing.", "Resonances, which the three-phonon rates already count, are subtracted from the four-phonon ones, and a rate that then falls below zero is set to zero.", "The direction of the lowest principal value lies 25° from c.", "The conductivity would be 12% higher without four-phonon scattering, and 2% lower in the relaxation-time approximation.", "Our own correction for the longest sound waves, which phono3py's mesh samples poorly, gives 5% of the conductivity.", "The grains' walls are taken to scatter every phonon. The conductivity in grains includes 0.38 W/(m K) of tunnelling, which was calculated again with the walls' scattering added to the modes' widths. The values by axis within one grain include tunnelling.", "Tunnelling isn't calculated again for the mean values without four-phonon scattering and with one isotope of each element, but is held at 0.38 W/(m K).", "By the fitted force constants, the lowest optical mode at Γ is 39 cm⁻¹, moving the atoms mostly along b, with 73% of its kinetic energy on Ag and 14% on O; and the lowest mode of the waves that double the cell, at the zone-boundary point q = (1, 0, 0), is 21 cm⁻¹, with 56% of its kinetic energy on Ag, 24% on O (12% on O2) and 12% on Se. Under 40 cm⁻¹ the fit can be off by tens of cm⁻¹, and can hide a weak instability. A mode can be low because its atoms are heavy, so these shares needn't show which atom is held most loosely.", "At 300 K its phonons are strongly damped. Heat then also shifts their frequencies, which is left out, and can change the value by a third or more.", "A separate calculation of its harmonic spectrum, by frozen waves, found no imaginary mode at its own wavevectors."]}, "run_times": {"this_property": ["Drawing of randomly displaced supercells: 1 s on 4 vCPUs (Intel Xeon).", "r²SCAN single point, 76 runs: from 7 s (36 atoms, 6 k-points) to 29 s (48 atoms, 2×2×2 k-mesh) on 4 vCPUs (AMD EPYC), summing to 21 min.", "r²SCAN single point, 46 runs: from 8 s to 14 s (both of those: 60 atoms, 6 k-points) on 16 vCPUs (AMD EPYC), summing to 8.1 min.", "r²SCAN DFPT permittivity and Born charges with their ground state (12 atoms, 96 k-points, further k-points of its own for the field's response): 12 s on 16 vCPUs (AMD EPYC).", "phono3py and our own script, phonon Boltzmann transport with three-phonon scattering and randomly sampled four-phonon processes, after a fit of force constants to given forces (12 atoms, 630 three-phonon q-points): 12 min on 16 vCPUs (AMD EPYC).", "Together these used 6.7 vCPU-hours."]}}